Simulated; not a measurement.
{"formula": "Ag2VCl6", "space_group": "P2_1/c", "property": "magnetic ordering temperature, exchange couplings and magnons", "method": {"name": "r²SCAN+U+rVV10 (U = 1 eV on V) fit to collinear orders' energies, with a classical Monte Carlo", "program": "The DFT code and UppASD 6.0.2", "known_error": "On oxides and fluorides with a U it was mostly too low, and came within a quarter of the measured ordering temperature for 7 of 9 in our first test but only 1 of 11 in a second, where it gave 0.1 to 2 times the measured one, and it was far too high for a ferromagnetic iodide."}, "notes": ["The couplings are from the energies of collinear orders, with the relaxed crystal held. 17 runs were made, in cells of up to 36 atoms. The k-meshes have 30 to 60 points.", "The magnons are from linear spin-wave theory without anisotropy.", "The Curie–Weiss temperature is much rougher than an ordering temperature, and can have the wrong sign where couplings compete.", "A coupling's neighbours are the number of such pairs that an atom of its first site has, on average.", "With the same couplings, quantum spins S would have mean-field and Curie–Weiss temperatures (S + 1)/S times as large as these classical ones.", "With a U the couplings and magnons may still be too strong. Classical spins order too low, which can hide that in the temperature.", "The remaining notes are on the crystal's structure and ground state.", "In our tests on five chlorides and bromides, the gap in r²SCAN with a U was up to 1.5 eV too narrow.", "r²SCAN+U+rVV10 can choose the wrong magnetic order, or give one to a crystal that really has none.", "A U can give moments to a compound with one d electron that really has none, as it does the metal SrVO₃, and VO₂, whose ions really pair."], "caution": "Some of these results are doubtful; see the notes after them.", "structure": {"cell": {"a": 6.294, "b": 6.56, "c": 11.347, "beta": 124.69}, "sites": [["Ag", "4e", 0.2173, 0.0773, 0.747], ["V", "2a", 0, 0, 0], ["Cl", "4e", 0.1141, 0.203, 0.4423], ["Cl", "4e", 0.2388, 0.6852, 0.4371], ["Cl", "4e", 0.3617, 0.0325, 0.2362]], "relaxed_in": "r²SCAN+U+rVV10 (U = 1 eV on V)", "starting_structure": "a calculated one from the Alexandria database"}, "values": {"curie_temperature_K": 24, "mean_field_temperature_K": 30, "curie_weiss_temperature_K": 30, "model_keeps_the_order": true, "magnon_bandwidth_meV": 21, "spin_wave_stiffness_meV_Å2": 107, "exchange_stiffness_pJ_per_m": 0.22, "mean_spins_with_what_they_induce_μB": {"V": 1.0}, "chief_couplings": [{"pair": "V–V", "distance_Å": 6.29, "neighbours": 2, "J_meV": 0.8}, {"pair": "V–V", "distance_Å": 6.47, "neighbours": 4, "J_meV": 0.62}, {"pair": "V–V", "distance_Å": 6.56, "neighbours": 2, "J_meV": 0.62}, {"pair": "V–V", "distance_Å": 6.56, "neighbours": 4, "J_meV": 0.59}]}, "ground_state": {"method": "r²SCAN+U+rVV10", "program": "dft", "energy_above_hull_meV_per_atom": 22, "magnetic_order": "ferromagnetic"}, "notes_on_the_results": {"notes": ["They are fitted to E = −Σ J e·e over pairs of unit vectors, so a positive J favours parallel spins. There are 6 couplings, out to 9.3 Å, which take in those of longer bonds. Of the couplings, 2 are too small to tell from none, and taken as none. The fit has no separate term for one bond within that reach, at 9.09 Å, so its coupling is either missing or taken in by others. The fit misses the energies by 0.04 meV per spin, where those energies span 5.3 meV per spin.", "All of one atom's couplings add up to: V +7.69 meV.", "In the model this order is stable against every small turn, so no spiral, canting or other order lies lower.", "The remaining notes are on the crystal's structure and ground state.", "The crystal's relaxation moved far from the starting structure."]}, "run_times": {"this_property": ["r²SCAN+U+rVV10 single point, 17 runs (spin-polarised): from 20 s (18 atoms, 60 k-points) to 91 s (36 atoms, 36 k-points) on 16 vCPUs (Intel Xeon), summing to 15 min.", "UppASD, classical Heisenberg Monte Carlo temperature scan with the model's ground state and spin waves (2 spins and 12 couplings per cell, supercells of some thousands of spins): 47 s on 16 vCPUs (AMD EPYC).", "Together these used 4.3 vCPU-hours."]}}